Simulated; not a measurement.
{"series": "N between two crystals of MoSi2(110)", "what_changes": "its amount", "about": "These values are gathered from the members' own records, and the series may have further members that aren't given here. A pair of members is compared in the methods that have both. The methods disagree on it if two put it in opposite orders, each by more than any stated margin, and it's otherwise too close to tell if one is within that margin. Signs are counted likewise. A percentage is null where the mean size is within the margin. Agreement between methods doesn't show that they're right.", "quantities": [{"quantity": "the specific resistance at 300 K, in fΩ m²", "methods_and_checks": ["Landauer transmission at zero bias between perfect leads, by plane-wave DFT, with every method on one structure. The value is 1/G − (1/G₁ + 1/G₂)/2, where G₁ and G₂ are the ballistic conductances of the two leads alone. A join with foreign atoms is in the lowest form that was found with the conductors' faces free to rearrange, and not as a process would leave it. Leads of one conductor are aligned or twinned, so their clean join has no ordinary grain boundary and little or no resistance, whereas two conductors' has its own. Its values can differ twofold between nearly tied forms, or between repeats. This method missed its lab check. On sharp joins of 27 pairs of elemental metals, the main method differed from the resistances measured in cold, mostly sputtered multilayers by a factor of 1.8 on average, with 16 too high, and several off by over threefold. A magnet counted by a quarter of the sum of its two spins' resistances. Without the 4 pairs that mix most in those samples the mean factor was 1.6. Where two pairs' measurements differ by over 75%, it ordered them rightly 83% of the time. Through a layer of h-BN it was many orders of magnitude under the one measurement, whose transferred sheet may not have been in clean contact. We found no usable measurement for a conducting liner, a residue or a compound's join."], "members": [{"member": "about 3 N atoms per nm²", "note": "It has 2.8 per nm². From the bottom up, the repeat's layers of atoms around the N are 8 Si + 4 Mo / 8 Si + 4 Mo / 1 N / 1 N / 8 Si + 4 Mo / 8 Si + 4 Mo, with 2.3, 0.9, 0.5, 0.9 and 2.3 Å between their mean heights. The plane there that the fewest bonds between the leads' atoms cross has 85% as many as in the lower crystal, counting a bond as fading from 2.68 to 3.0 Å. In r²SCAN, PBEsol and LAK: a crystal has few channels. Other forms, in r²SCAN: 7.35 (0.05 J/m² higher) and 7.49 (0.06 J/m² higher).", "r²SCAN": 2.55, "PBEsol": 2.58, "LAK": 3.37}, {"member": "about 7.5 N atoms per nm²", "note": "It has 7.1 per nm². From the bottom up, the repeat's layers of atoms around the N are 8 Si + 4 Mo / 7 Si + 4 Mo / 7 Si + 3 Mo + 3 N (over 1.6 Å) / 2 N / 8 Si + 4 Mo / 8 Si + 4 Mo, with 2.2, 2.1, 1.2, 1.3 and 2.3 Å between their mean heights. The plane there that the fewest bonds between the leads' atoms cross has 65% as many as in the lower crystal, counting a bond as fading from 2.68 to 3.0 Å. In r²SCAN, PBEsol and LAK: a crystal has few channels. Other forms, in r²SCAN: 15.7 (0.07 J/m² higher) and 18.3 (0.13 J/m² higher, and with moments of up to 0.3 μB).", "r²SCAN": 16.8, "PBEsol": 14.6, "LAK": 20.0}, {"member": "about 12 N atoms per nm²", "note": "It has 11.3 per nm². From the bottom up, the repeat's layers of atoms around the N are 8 Si + 4 Mo / 8 Si + 4 Mo / 8 N + 6 Si + 3 Mo (over 1.7 Å) / 8 Si + 4 Mo / 8 Si + 4 Mo, with 2.3, 2.6, 2.4 and 2.3 Å between their mean heights. The plane there that the fewest bonds between the leads' atoms cross has 21% as many as in the lower crystal, counting a bond as fading from 2.68 to 3.0 Å. In r²SCAN, PBEsol and LAK: a crystal has few channels. Other forms, in r²SCAN: 37.8 (0.01 J/m² higher) and 52.9 (0.10 J/m² higher, and with moments of up to 0.8 μB).", "r²SCAN": 38.7, "PBEsol": 34.5, "LAK": 42.2}], "agreement": {"margin": 0.02, "all methods": {"on_each_member's_sign": {"agree": 3, "disagree": 0}, "on_each_pair's_order": {"agree": 3, "disagree": 0}}, "PBEsol against r²SCAN": {"on_each_member's_sign": {"agree": 3, "disagree": 0}, "on_each_pair's_order": {"agree": 3, "disagree": 0}, "mean_difference": -2.12, "mean_absolute_difference_as_percent_of_the_mean_size": 11.1, "mean_absolute_difference_in_changes_between_members_as_percent_of_their_mean_size": 11.7}, "LAK against r²SCAN": {"on_each_member's_sign": {"agree": 3, "disagree": 0}, "on_each_pair's_order": {"agree": 3, "disagree": 0}, "mean_difference": 2.51, "mean_absolute_difference_as_percent_of_the_mean_size": 13.0, "mean_absolute_difference_in_changes_between_members_as_percent_of_their_mean_size": 7.4}}}, {"quantity": "the least work of separation that was found, with the foreign atoms free to take either face, in J/m²", "methods_and_checks": ["Plane-wave DFT, at 0 K, with the other methods as single points. A join with foreign atoms is in the lowest form that was found with the conductors' faces free to rearrange, and not as a process would leave it. Leads of one conductor are aligned or twinned, so their clean join has no ordinary grain boundary and little or no resistance, whereas two conductors' has its own. Its values can differ twofold between nearly tied forms, or between repeats. The work of separation is the least that was found for a cut at the join, with the foreign atoms free to take any place on either face, so a fast crack may need more. The leads' atoms only relax after each such move, though that can rebuild a face. None comes from or goes to the bulk on parting, so the faces keep any vacancies of the join. Works of adhesion missed our lab check, on 12 similar pairs, nearly all with Cu. Clean cells at 0 K differed from the measurements, most of which were made hot, by 99% of their size on average (10 too high)."], "members": [{"member": "about 3 N atoms per nm²", "note": "It has 2.8 per nm². From the bottom up, the repeat's layers of atoms around the N are 8 Si + 4 Mo / 8 Si + 4 Mo / 1 N / 1 N / 8 Si + 4 Mo / 8 Si + 4 Mo, with 2.3, 0.9, 0.5, 0.9 and 2.3 Å between their mean heights. The plane there that the fewest bonds between the leads' atoms cross has 85% as many as in the lower crystal, counting a bond as fading from 2.68 to 3.0 Å.", "r²SCAN": 2.68, "PBEsol": 3.12, "RPBE": 2.28}, {"member": "about 7.5 N atoms per nm²", "note": "It has 7.1 per nm². From the bottom up, the repeat's layers of atoms around the N are 8 Si + 4 Mo / 7 Si + 4 Mo / 7 Si + 3 Mo + 3 N (over 1.6 Å) / 2 N / 8 Si + 4 Mo / 8 Si + 4 Mo, with 2.2, 2.1, 1.2, 1.3 and 2.3 Å between their mean heights. The plane there that the fewest bonds between the leads' atoms cross has 65% as many as in the lower crystal, counting a bond as fading from 2.68 to 3.0 Å.", "r²SCAN": 2.74, "PBEsol": 3.02, "RPBE": 2.21}, {"member": "about 12 N atoms per nm²", "note": "It has 11.3 per nm². From the bottom up, the repeat's layers of atoms around the N are 8 Si + 4 Mo / 8 Si + 4 Mo / 8 N + 6 Si + 3 Mo (over 1.7 Å) / 8 Si + 4 Mo / 8 Si + 4 Mo, with 2.3, 2.6, 2.4 and 2.3 Å between their mean heights. The plane there that the fewest bonds between the leads' atoms cross has 21% as many as in the lower crystal, counting a bond as fading from 2.68 to 3.0 Å. On parting, 3 Si + 1 Mo of the leads moved by over 1 Å (up to 1.6), and the work includes whatever that rebuilding gains.", "r²SCAN": 1.98, "PBEsol": 2.26, "RPBE": 1.5}], "agreement": {"margin": 0.05, "all methods": {"on_each_member's_sign": {"agree": 3, "disagree": 0}, "on_each_pair's_order": {"agree": 2, "disagree": 1}}, "PBEsol against r²SCAN": {"on_each_member's_sign": {"agree": 3, "disagree": 0}, "on_each_pair's_order": {"agree": 2, "disagree": 1}, "mean_difference": 0.333, "mean_absolute_difference_as_percent_of_the_mean_size": 13.5, "mean_absolute_difference_in_changes_between_members_as_percent_of_their_mean_size": 21.1}, "RPBE against r²SCAN": {"on_each_member's_sign": {"agree": 3, "disagree": 0}, "on_each_pair's_order": {"agree": 2, "disagree": 1}, "mean_difference": -0.47, "mean_absolute_difference_as_percent_of_the_mean_size": 19.1, "mean_absolute_difference_in_changes_between_members_as_percent_of_their_mean_size": 17.1}}}]}